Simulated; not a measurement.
{"formula": "Ca2CuSi", "space_group": "R3m", "property": "magnetic moments under pressure", "method": {"name": "r²SCAN+rVV10, from cells of slightly less and more volume with the shape and atoms relaxed, at 0 K", "program": "dft", "known_error": "In our tests of r²SCAN on three strongly magnetic metals, the net moment's fall with pressure was within 12% of the measured one in two of them, but three times too small in YFe₂, and in 29 crystals whose d ln m/d ln V was 1 or more, another meta-GGA found no magnetic order in half, and typically differed by a factor of two in the rest."}, "notes": ["Its molecules, chains or layers are only weakly bound to one another, so the modulus, and any slope per GPa, is rough."], "caution": "The crystal's structure or ground state is in some doubt; see the notes after the results.", "structure": {"cell": {"a": 4.081, "c": 22.419}, "sites": [["Ca", "3a", 0, 0, 0], ["Ca", "3a", 0, 0, 0.173], ["Cu", "3a", 0, 0, 0.4196], ["Si", "3a", 0, 0, 0.7536]], "relaxed_in": "r²SCAN+rVV10", "starting_structure": "a calculated one from the Alexandria database"}, "values": {"log_moment_slope_with_log_volume": -5.74, "hydrostatic_bulk_modulus_GPa": 32.1}, "ground_state": {"method": "r²SCAN+rVV10", "program": "dft", "energy_above_hull_meV_per_atom": 50, "magnetic_order": "ferromagnetic", "kind_of_order_is_decided_in_this_method": false}, "notes_on_the_results": {"notes": ["With 2% less and more volume (steps of 0.02 in ln V), and the shape and atoms relaxed, in the same magnetic order, the pressure changes by +0.68 and −0.61 GPa, which is a bulk modulus of 32.1 GPa. Each 1% of volume changes a by 0.22% and c by 0.56%.", "The integral of the spin density's size, which is 0.06 μB per atom, changes by +13.39% when squeezed and by −9.57% when stretched, so d ln m/d ln V is −5.74. The net moment changes by +0.032 and −0.023 μB per formula unit.", "The remaining notes are on the crystal's structure and ground state.", "The magnetic order is undecided, since a rougher run with opposed spins, which are slight within the atomic spheres, ended near or below parallel spins and wasn't followed up. DFT often gives a metal weak moments that the real one lacks, so this one's may not be real."]}, "run_times": {"this_property": ["r²SCAN+rVV10 relaxation in a fixed cell, 7 runs (4 atoms, 2,048 k-points, spin-polarised): from 31 s (1 step) to 64 s (3 steps) on 16 vCPUs (AMD EPYC), summing to 5.1 min."]}}